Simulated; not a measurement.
{"formula": "V3Co4Ga", "space_group": "P4/mmm", "property": "Bader charges", "method": {"name": "r²SCAN, with Bader's analysis of the density", "program": "our DFT code", "known_error": "In our tests on over 100 crystals, our DFT code's and VASP's mean charges of an element differed by 0.01 e in the median, and by about 0.3 e at most, in perchlorates, where our DFT code's match a calculation with all the electrons."}, "notes": ["A Bader charge is not an oxidation state: in a salt it's usually smaller, and in an alloy it also counts how the atoms share the space.", "Our own script averages the atoms' charges, and gives any maximum of the density on a bond between two like atoms of a non-metal or metalloid to those atoms.", "Electrons between the atoms, as in an electride, count as an atom's unless the density has a maximum there.", "The remaining notes are on the crystal's structure and ground state.", "r²SCAN puts the magnetic metals Cr, Fe and Co too low in energy beside many of their compounds, so one that has been made can seem unstable, most of all where that element is among its competing phases.", "r²SCAN can give a metal moments that are too large, or that the real one lacks, and can choose the wrong order."], "values": {"mean_charges_e": {"V": 0.97, "Co": -0.74, "Ga": 0.03}, "mean_basin_volumes_Å3": {"V": 9.8, "Co": 13.3, "Ga": 12.4}}, "structure": {"cell": {"a": 4.066, "c": 5.753}, "sites": [["V", "1a", 0, 0, 0], ["V", "1b", 0, 0, 0.5], ["V", "1c", 0.5, 0.5, 0], ["Co", "4i", 0, 0.5, 0.2482], ["Ga", "1d", 0.5, 0.5, 0.5]], "relaxed_in": "r²SCAN", "starting_structure": "a calculated one from the Alexandria database"}, "ground_state": {"method": "r²SCAN", "program": "our DFT code", "energy_above_hull_meV_per_atom": 26, "magnetic_order": "ferromagnetic"}, "run_times": {"this_property": ["Our DFT code, r²SCAN single point with Bader charges (8 atoms, 864 k-points, spin-polarised): 78 s on 4 vCPUs (AMD EPYC)."]}}